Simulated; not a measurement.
{"material": "amorphous Ge₅₂Zr₂₅La₂₃ oxide", "family": "optical oxide films and glasses", "design": {"base": "Ge", "second": "La", "second_percent": 23, "third": "Zr", "third_percent": 25, "fourth": null, "fourth_percent": 0}, "nominal_atomic_percent": {"Ge": 18.02, "La": 7.97, "O": 65.34, "Zr": 8.67}, "method": "One cell of this glass, which learned potentials quenched from the melt and DFT then relaxed. One cell's values scatter about the glass's. Springs kept the hot anions from pairing. So fast a quench leaves more disorder than a real glass has, and the composition may really crystallise or unmix. VASP then calculated the cells in r²SCAN+rVV10 at one k-point, without spin. A cell counts as relaxed if no force is over 0.15 eV/Å. A learned potential proposes how the ions follow a strain or a field, and directions in which it slides are pinned. That can leave one cell's modulus a fifth too high. The moduli are Voigt's averages, an upper bound. Neighbours are counted within 1.32 times the cation's usual distance to its three nearest anions, and their means are over the cations. The mean bond length averages each kind of bond's median. The formation energy is from the elements' crystals and molecules, whose runs had their own cutoff and k-meshes, with no correction. The electrons' responses are plain r²SCAN's. The spectrum is of independent electrons on a finer mesh, with the empty bands raised by HSE06's shift. Tauc's line is fitted where α is 30,000 to 200,000 per cm, and no gap is given where it ends well below the cells' lowest transitions. The index is at 633 nm, from ε∞ in a finite field, with that spectrum's dispersion.", "check_against_measurements": {"summary": "Against measurements on dense films and bulk glasses of oxides and oxynitrides, this method's mean error, and its root-mean-square error in a change, were: density 1% low and 5% (45 cases); Young's modulus 18% low and 21% (29 cases); index 1% high and 3% (34 cases); dielectric constant κ 3% low and 37% (76 cases); Tauc gap 13% low and 23% (31 cases, and 1 with no value). Over amorphous materials of all sorts, they were 1% high and 2% for 50 bond lengths, and 1% high and 13% for 53 coordination numbers. No formation energy or thermal conductivity was compared.", "properties": {"density": {"bar": "met", "least_change_taken_as_resolved": "12%"}, "Young's modulus": {"bar": "missed, with an error in a change of 21% (23% among films), against a bar of 11% and 64% for predicting no change", "least_change_taken_as_resolved": "26%"}, "refractive index": {"bar": "missed, with an error in a change of 4.1% among films, against a bar of 3.5% and 19% for predicting no change", "least_change_taken_as_resolved": "7%"}, "dielectric constant κ": {"bar": "missed, with an error in a change of 37% (45% among films), against a bar of 15% and 90% for predicting no change", "least_change_taken_as_resolved": "57%"}, "Tauc gap": {"bar": "missed, with an error in a change of 23%, against a bar of 9% and 39% for predicting no change", "least_change_taken_as_resolved": "26%"}, "mean bond length": {"bar": "missed, with an error in a change of 2.7% among films, against a bar of 2% and 22% for predicting no change", "least_change_taken_as_resolved": "4%"}, "mean coordination number": {"bar": "missed, with an error in a change of 13% (15% among films), against a bar of 10% and 69% for predicting no change", "least_change_taken_as_resolved": "17%"}}}, "atoms_in_the_cell": {"Ge": 18, "La": 8, "O": 64, "Zr": 8}, "density_g_per_cm3": 4.586, "youngs_modulus_gpa": 60.033, "mean_coordination": 5.118, "mean_bond_length_angstrom": 2.064, "formation_energy_ev_per_atom": -2.608, "bulk_modulus_gpa": 47.592, "shear_modulus_gpa": 23.273, "failures": [], "structure_from_the_learned_potential": {"cubic_cell_side_angstrom": 11.532, "positions_angstrom": {"Ge": [[5.944, 2.521, 0.448], [11.454, 6.859, 1.859], [1.201, 3.162, 7.832], [2.069, 5.239, 5.713], [1.342, 6.152, 10.846], [5.784, 8.029, 3.187], [9.854, 6.705, 9.371], [5.358, 0.32, 9.954], [6.942, 3.564, 3.123], [9.317, 8.979, 2.683], [8.374, 6.159, 1.487], [4.937, 4.385, 5.441], [10.869, 4.867, 4.37], [6.194, 7.518, 0.186], [0.998, 10.763, 9.904], [6.231, 6.506, 7.725], [10.608, 10.866, 7.174], [3.06, 1.48, 2.71]], "La": [[7.341, 1.129, 7.41], [3.489, 0.864, 5.969], [0.055, 11.096, 1.536], [0.895, 8.029, 7.968], [9.722, 2.762, 1.556], [3.957, 8.127, 5.829], [8.652, 10.148, 10.486], [4.273, 3.767, 8.659]], "O": [[7.964, 2.208, 3.304], [10.895, 0.367, 5.813], [8.32, 7.532, 2.524], [11.443, 6.929, 10.061], [1.837, 0.618, 10.493], [10.309, 0.887, 2.851], [2.944, 2.42, 1.249], [9.003, 9.105, 4.393], [8.875, 8.062, 9.6], [8.126, 4.667, 2.328], [0.641, 4.325, 5.393], [5.341, 7.954, 7.989], [10.09, 6.025, 1.03], [9.243, 10.21, 1.505], [1.871, 6.932, 5.982], [4.881, 1.462, 8.701], [11.092, 3.709, 7.96], [1.306, 7.081, 0.848], [7.827, 6.219, 7.101], [11.037, 8.485, 2.412], [11.488, 1.819, 0.525], [4.556, 10.326, 9.962], [2.488, 6.629, 9.622], [5.0, 5.655, 6.696], [5.755, 11.108, 6.225], [11.048, 10.579, 10.838], [7.726, 3.393, 8.387], [9.228, 5.087, 9.57], [7.454, 6.126, 11.499], [2.09, 3.151, 9.391], [1.07, 4.535, 11.401], [10.31, 6.584, 7.641], [5.979, 6.893, 1.872], [6.057, 5.493, 9.143], [7.01, 8.993, 0.126], [10.596, 9.112, 6.712], [6.117, 9.818, 3.181], [10.382, 3.379, 3.675], [9.013, 2.832, 6.151], [3.463, 4.959, 4.657], [5.322, 0.933, 0.119], [6.264, 7.829, 4.853], [7.694, 2.835, 0.071], [9.278, 11.347, 8.166], [4.024, 8.261, 3.22], [4.916, 2.911, 6.343], [4.738, 7.365, 10.873], [2.357, 4.484, 7.285], [0.229, 5.917, 3.278], [8.183, 0.223, 5.284], [7.79, 9.023, 6.718], [5.42, 3.628, 10.732], [5.624, 3.205, 2.023], [3.291, 10.259, 4.884], [1.892, 9.262, 10.083], [4.592, 0.74, 3.268], [0.558, 10.623, 8.175], [6.319, 4.551, 4.406], [2.387, 1.98, 4.191], [2.375, 11.341, 2.196], [1.724, 1.727, 7.091], [9.658, 5.658, 5.345], [7.057, 0.134, 9.59], [2.96, 8.896, 7.674]], "Zr": [[3.805, 8.572, 9.509], [1.618, 2.516, 11.291], [9.646, 1.477, 4.671], [7.055, 10.098, 5.17], [7.392, 4.32, 10.106], [9.126, 7.779, 6.172], [3.942, 10.343, 3.09], [9.31, 4.411, 7.3]]}}, "structure_relaxed_by_dft": {"cubic_cell_side_angstrom": 11.474, "positions_angstrom": {"Ge": [[5.831, 2.499, 0.472], [11.375, 6.857, 1.832], [1.173, 3.142, 7.801], [2.03, 5.196, 5.641], [1.358, 6.118, 10.798], [5.885, 7.954, 3.179], [9.794, 6.649, 9.362], [5.29, 0.304, 9.903], [6.917, 3.54, 3.108], [9.274, 8.991, 2.698], [8.246, 6.177, 1.512], [4.9, 4.344, 5.396], [10.767, 4.862, 4.32], [6.133, 7.454, 0.155], [1.011, 10.713, 9.837], [6.178, 6.47, 7.698], [10.557, 10.821, 7.13], [3.149, 1.487, 2.711]], "La": [[7.291, 1.156, 7.385], [3.488, 0.789, 6.001], [0.093, 11.034, 1.527], [0.868, 7.972, 7.906], [9.664, 2.738, 1.498], [3.92, 8.067, 5.75], [8.592, 10.116, 10.439], [4.237, 3.754, 8.588]], "O": [[7.923, 2.164, 3.26], [10.859, 0.349, 5.746], [8.293, 7.521, 2.614], [11.403, 6.877, 10.001], [1.88, 0.605, 10.451], [10.272, 0.878, 2.815], [3.016, 2.435, 1.25], [8.984, 9.132, 4.412], [8.837, 8.03, 9.573], [8.094, 4.639, 2.304], [0.585, 4.292, 5.357], [5.298, 7.923, 7.956], [9.978, 6.078, 1.014], [9.188, 10.175, 1.464], [1.83, 6.896, 5.907], [4.805, 1.43, 8.636], [11.008, 3.678, 7.958], [1.31, 7.077, 0.841], [7.775, 6.179, 7.089], [10.998, 8.492, 2.418], [11.466, 1.808, 0.525], [4.51, 10.244, 9.916], [2.489, 6.57, 9.54], [4.955, 5.612, 6.664], [5.705, 11.068, 6.22], [10.997, 10.543, 10.772], [7.629, 3.406, 8.326], [9.169, 5.029, 9.555], [7.416, 6.1, 11.394], [2.07, 3.174, 9.361], [1.059, 4.516, 11.402], [10.234, 6.534, 7.615], [6.086, 6.775, 1.87], [5.979, 5.481, 9.133], [6.938, 8.941, 0.148], [10.528, 9.059, 6.7], [6.192, 9.75, 3.165], [10.317, 3.367, 3.609], [8.984, 2.842, 6.096], [3.444, 4.95, 4.595], [5.238, 0.898, 0.133], [6.283, 7.765, 4.872], [7.594, 2.793, 0.082], [9.244, 11.319, 8.143], [4.115, 8.192, 3.126], [4.891, 2.866, 6.3], [4.62, 7.309, 10.895], [2.327, 4.456, 7.219], [0.22, 5.913, 3.258], [8.138, 0.255, 5.296], [7.727, 8.991, 6.717], [5.325, 3.61, 10.689], [5.556, 3.213, 2.048], [3.322, 10.175, 4.787], [1.87, 9.187, 10.02], [4.688, 0.697, 3.201], [0.582, 10.578, 8.11], [6.318, 4.529, 4.409], [2.513, 1.997, 4.212], [2.409, 11.311, 2.177], [1.716, 1.696, 7.093], [9.56, 5.655, 5.298], [7.0, 0.15, 9.558], [2.929, 8.847, 7.593]], "Zr": [[3.763, 8.495, 9.439], [1.657, 2.511, 11.258], [9.604, 1.484, 4.629], [7.028, 10.074, 5.163], [7.318, 4.294, 10.082], [9.051, 7.736, 6.154], [3.998, 10.268, 2.989], [9.238, 4.402, 7.273]]}}, "run_times": ["melt and quench on the learned potential PET-MAD-S 1.6 (with VASP's single points, to correct its pressure), 6 runs (98 to 101 atoms): 8,271 to 15,157 s each on 4 vCPUs (AMD EPYC).", "r²SCAN+rVV10 relaxation in VASP, 6 runs (98 to 101 atoms): 642 to 3,474 s each on 16 vCPUs (AMD EPYC, Intel Xeon).", "r²SCAN response to a field in VASP, 4 runs (98 to 101 atoms): 3,065 to 4,583 s each on 16 vCPUs (AMD EPYC, Intel Xeon).", "r²SCAN+rVV10 force constants in VASP, 4 runs (98 to 101 atoms): 1,588 to 3,359 s each on 16 vCPUs (AMD EPYC, Intel Xeon).", "r²SCAN+rVV10 elastic constants in VASP, 6 runs (98 to 101 atoms): 2,602 to 4,430 s each on 16 vCPUs (AMD EPYC, Intel Xeon).", "HSE06 levels in VASP, 4 runs (98 to 101 atoms): 509 to 661 s each on 16 vCPUs (AMD EPYC).", "r²SCAN optical spectrum in VASP, 4 runs (98 to 101 atoms): 817 to 1,579 s each on 16 vCPUs (AMD EPYC, Intel Xeon)."]}